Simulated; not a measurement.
{"formula": "Ta3Co", "space_group": "Pm-3n", "property": "magnetic ordering temperature, exchange couplings and magnons", "method": {"name": "r²SCAN linear response, with a classical Monte Carlo", "program": "The DFT code and UppASD 6.0.2"}, "notes": ["The spins are turned slightly, with all the electrons free to relax, and the energy is mapped on E = −Σ J e·e over pairs of unit vectors, so a positive J favours parallel spins.", "The Curie–Weiss temperature is much rougher than an ordering temperature, and can have the wrong sign where couplings compete.", "A coupling's neighbours are the number of such pairs that an atom of its first site has, on average.", "The values leave out spin–orbit coupling.", "The remaining notes are on the crystal's structure and ground state.", "r²SCAN puts the magnetic metals Cr, Fe and Co too low in energy beside many of their compounds, so one that has been made can seem unstable, most of all where that element is among its competing phases.", "r²SCAN can give a metal moments that are too large, or that the real one lacks, and can choose the wrong order."], "caution": "Some of these results are doubtful; see the notes after them.", "values": {"neel_temperature_K": 50, "mean_field_temperature_K": 73, "curie_weiss_temperature_K": -31, "model_keeps_the_order": true, "magnon_bandwidth_meV": 92, "fastest_magnon_speed_km_per_s": null, "slowest_magnon_speed_km_per_s": null, "mean_spins_by_hirshfeld_partitioning_μB": {"Co": 0.95}, "chief_couplings": [{"pair": "Co–Co", "distance_Å": 4.38, "neighbours": 8, "spins": "half opposed", "J_meV": 2.18}, {"pair": "Co–Co", "distance_Å": 5.06, "neighbours": 4, "spins": "opposed", "J_meV": -3.64}, {"pair": "Co–Co", "distance_Å": 5.06, "neighbours": 2, "spins": "parallel", "J_meV": -2.0}, {"pair": "Co–Co", "distance_Å": 7.15, "neighbours": 12, "spins": "67% opposed", "J_meV": {"from": -0.61, "to": -0.05}}, {"pair": "Co–Co", "distance_Å": 8.39, "neighbours": 12, "spins": "opposed", "J_meV": -0.25}, {"pair": "Co–Co", "distance_Å": 8.39, "neighbours": 4, "spins": "parallel", "J_meV": 0.09}, {"pair": "Co–Co", "distance_Å": 8.39, "neighbours": 8, "spins": "parallel", "J_meV": -0.02}, {"pair": "Co–Co", "distance_Å": 8.76, "neighbours": 4, "spins": "parallel", "J_meV": 1.44}, {"pair": "Co–Co", "distance_Å": 8.76, "neighbours": 4, "spins": "parallel", "J_meV": 1.03}, {"pair": "Co–Co", "distance_Å": 11.02, "neighbours": 20, "spins": "40% opposed", "J_meV": -0.32}, {"pair": "Co–Co", "distance_Å": 11.02, "neighbours": 4, "spins": "opposed", "J_meV": -0.06}, {"pair": "Co–Co", "distance_Å": 11.31, "neighbours": 4, "spins": "parallel", "J_meV": -0.48}, {"pair": "Co–Co", "distance_Å": 11.31, "neighbours": 6, "spins": "opposed", "J_meV": -0.31}, {"pair": "Co–Co", "distance_Å": 11.31, "neighbours": 14, "spins": "71% opposed", "J_meV": -0.07}]}, "structure": {"cell": {"a": 5.057}, "sites": [["Ta", "6c", 0.25, 0, 0.5], ["Co", "2a", 0, 0, 0]], "relaxed_in": "r²SCAN", "starting_structure": "a calculated one from the Alexandria database"}, "ground_state": {"method": "r²SCAN", "program": "dft", "energy_above_hull_meV_per_atom": 95, "magnetic_order": "antiferromagnetic"}, "notes_on_the_results": {"notes": ["In this calculation it is a metal. The spins of Co are given the atoms' own moments, by Hirshfeld's partitioning, since the DFT code's figure for the moment that turns with each is much smaller, or of the other sign. The magnons depend on that choice, and are rough.", "All of one atom's couplings add up to: Co +25.2 meV. In such a sum each counts as positive where it favours this order. The model fades them out between 12 and 24 Å, and each sum is of the faded ones, though the chief couplings are given whole. Pairs that the crystal's symmetry relates have different couplings in this order, which no Heisenberg model on a rigid lattice would give. One cause may be that the order strains the cell, so that the pairs' lengths differ from those listed by up to 0.03 Å. The couplings are therefore averaged for all but the magnons, and then add up to: Co +18.8 meV. In the model, parallel spins lie 13 meV per spin above this order, with the structure held.", "In the model this order is stable against every small turn, so no spiral, canting or other order lies lower.", "Moments this small change their size as they turn, which the model leaves out, so the temperatures may be wrong by a factor of two or more. Couplings that oppose this order cancel 59% of those that favour it. The Monte Carlo's figure is sensitive to errors in that share.", "The magnons are from linear spin-wave theory without anisotropy. The higher magnons would be broadened by the electrons' spin flips. The model holds these small moments at a fixed size, so its magnons may be far off.", "The response is on a k-mesh of 432 points, with a smearing of 0.1 eV.", "A metal's distant couplings converge slowly. In our test on 142 metals of up to 16 atoms, by the force theorem, a k-mesh 1.5 times as fine, with the couplings faded out by 36 Å, changed the mean-field temperature by a median 1%. It changed those stiffnesses and magnon speeds that we would give as values by a median 3%, and one in ten by over 14%, and it reversed the order's stability against small turns in 9 of the metals.", "With all its spins parallel, the crystal lies 4.0 meV per spin above this order in r²SCAN, which is far less than in the model. The long magnons' speed rests on that energy, so the model's, 20 to 34 km/s, isn't given as a value.", "The remaining notes are on the crystal's structure and ground state.", "Learned potentials relaxed some other structures of this formula and put them higher, and DFT didn't calculate them, so one may still be lower.", "In its magnetic order, a distortion strains the crystal by up to 0.3%, which is averaged out in the structure that is given."]}, "run_times": {"this_property": ["r²SCAN single point (16 atoms, 54 k-points, spin-polarised, light settings): 18 s on 4 vCPUs (Intel Xeon).", "r²SCAN single point with exchange couplings (16 atoms, 432 k-points, spin-polarised): 30 min on 16 vCPUs (Intel Xeon).", "UppASD, classical Heisenberg Monte Carlo temperature scan with the model's ground state and spin waves (4 spins and 1,784 couplings per cell, supercells of some thousands of spins): 6.1 min on 2 vCPUs (Intel Xeon).", "Together these used 8.1 vCPU-hours."]}}